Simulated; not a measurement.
{"formula": "Ba6NiPt2", "space_group": "C2/m", "property": "Bader charges", "method": {"name": "r²SCAN+rVV10, with Bader's analysis of the density", "program": "our DFT code", "known_error": "In our tests on over 100 crystals, our DFT code's and VASP's mean charges of an element differed by 0.01 e in the median, and by about 0.3 e at most, in perchlorates, where our DFT code's match a calculation with all the electrons."}, "notes": ["Sites are numbered by element in the order of the structure's list, and are given only where an element's atoms differ by 0.05 e or more.", "A Bader charge is not an oxidation state: in a salt it's usually smaller, and in an alloy it also counts how the atoms share the space.", "Our own script averages the atoms' charges, and gives any maximum of the density on a bond between two like atoms of a non-metal or metalloid to those atoms.", "Electrons between the atoms, as in an electride, count as an atom's unless the density has a maximum there.", "The values leave out spin–orbit coupling."], "structure": {"cell": {"a": 19.653, "b": 4.526, "c": 9.032, "beta": 103.02}, "sites": [["Ba", "4i", 0.1604, 0, 0.0937], ["Ba", "4i", 0.1712, 0, 0.5697], ["Ba", "4i", 0.4954, 0, 0.7665], ["Ni", "2a", 0, 0, 0], ["Pt", "4i", 0.3338, 0, 0.6686]], "relaxed_in": "r²SCAN+rVV10", "starting_structure": "a calculated one from the Alexandria database"}, "values": {"mean_charges_e": {"Ba": 0.83, "Ni": -1.48, "Pt": -1.75}, "charges_of_unlike_sites_e": {"Ba1": 0.82, "Ba2": 0.9, "Ba3": 0.76}, "mean_basin_volumes_Å3": {"Ba": 44.6, "Ni": 37.5, "Pt": 43.0}}, "ground_state": {"method": "r²SCAN+rVV10", "program": "our DFT code", "energy_above_hull_meV_per_atom": 69, "magnetic_order": "none"}, "run_times": {"this_property": ["Our DFT code, r²SCAN+rVV10 single point with Bader charges (9 atoms, 270 k-points): 22 s on 16 vCPUs (AMD EPYC)."]}}